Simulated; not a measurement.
{"step": "CNH2* → CNH* + H*", "face": "Ru(10-15)", "about": "Part of a network of reactions for the thermal atomic layer deposition of Ru on itself. The slab was cut from the crystal at rev-vdW-DF2's lattice (a = 2.711, c = 4.276 Å), and is 7.2 Å thick, with its lowest 50% of atoms held. It has narrow (0001) terraces, between steps of both close-packed sorts. In rev-vdW-DF2's tests of this slab with Cl, CO and an adatom, a finer k-mesh than the energies' moved an energy of adsorption by up to 0.01 eV (0.6%), a wider cell (where the site was the same) by 0.01 eV (0.6%), and more held layers by 0.13 eV (7.0%), where the percentages are of those energies' mean size.", "method": "Plane-wave PAW DFT in our DFT code. rev-vdW-DF2 made the structures and vibrations, from starts that learned potentials proposed, and r²SCAN+rVV10, optB88-vdW and RPBE are single points on those structures. optB88-vdW is close kin to rev-vdW-DF2, so their agreement shows little, and RPBE has no dispersion, so it binds large fragments too weakly. A star marks what is adsorbed. Each fragment is alone in its cell on a clean face, where a film that grows is crowded and rough. Energies are electronic, with no zero-point energy unless they say so. The slab is Ru80, with its lowest 40 atoms held, in a cell of 1.35 nm² by 22.5 Å, with a dipole correction. Its k-mesh is 2×2 shifted for structures and 3×3 for energies, which are extrapolated from a Gaussian smearing of 0.2 eV. Each energy had a search for lower electronic states. rev-vdW-DF2's also tested for a magnet, and the other methods have spin only where it found one. Wavenumbers are with the slab held still, so by the reduced mass the stretch of a bond to one of its atoms is too low, by up to about half where that atom is much the lighter. Reactants and products are each at their lowest found, and apart, from runs that aren't among those timed here. Atoms count as bonded within 1.22 times the sum of their covalent radii plus 0.1 Å, and hollows of different stacking aren't told apart.", "search": "The learned potential PET-MAD began 18 scans and 40 guesses with the bonds half made, and refined the lowest, which it also tried at 24 other places. Another learned potential climbed from 32 copies of the lowest tops. DFT tried 2 of the lowest paths, and a lower one may exist. Moves between sites and conformers are taken to be faster than the step. One calculator jumped between all these structures, which is the likely cause of any warning on its trajectory's energy.", "known_errors": ["Against 15 barriers of small molecules on Ru, Rh, Ir and NiAl, derived from measurements (three are those of functionals that match molecular beams, one of them RPBE), the mean absolute error was 0.41 eV (46% of the mean size) in rev-vdW-DF2, 0.50 (55%) in r²SCAN+rVV10, 0.35 (39%) in optB88-vdW and 0.16 (18%) in RPBE. On average rev-vdW-DF2 put the 7 from the gas 0.56 eV (77%) too low, the 5 splittings on the surface 0.29 eV (31%) too low and the 3 recombinations 0.28 eV (22%) too high. In rev-vdW-DF2, 29 differences between them of over 0.2 eV (0.87 on average) were 58% off, and 86% had the right sign. So rev-vdW-DF2 missed our pass mark (0.2 eV and 25%, with differences under 50% off and 85% right in sign). RPBE met it. Trends between faces are barely tested. No measured case had a halogen, a precursor or a large ligand, or was on Mo or a silicide.", "A random 162 steps were searched again on PET-MAD alone, about three times as hard and from another seed. In rev-vdW-DF2 its top was over 0.1 eV lower (about 14% of a typical barrier) in 24, and that much higher in 11. Only 10 of the lower ones were converged saddles that lead to the products, and those were at most 0.5 eV lower.", "As a test of the program alone, VASP made r²SCAN+rVV10 single points on the same structures for 1099 steps of smaller fragments without spin. Its barriers differed from our DFT code's by a mean 0.004 eV (0.6% of their mean size), and by at most 0.03."], "outcome": "The top is a saddle that was converged on DFT's forces, with a negative curvature along its mode. DFT relaxations from its two sides gave the structures before and after it. Those could stop at 0.05 eV/Å, so either may be a shelf and no true minimum.", "top_above_the_reactants_eV": {"rev-vdW-DF2": 0.82, "r²SCAN+rVV10": 0.83, "optB88-vdW": 0.83, "RPBE": 0.89, "range": "0.07 eV, 8% of their mean size (0.01 eV without RPBE)"}, "reaction_energy_eV": {"rev-vdW-DF2": -0.69, "r²SCAN+rVV10": -0.77, "optB88-vdW": -0.69, "RPBE": -0.65, "range": "0.12 eV, 17% of their mean size (0.08 eV without RPBE)", "signs": "agree"}, "rates": {"about": "By transition-state theory, at kT/h over the highest in free energy of the top and the two sides, with no tunnelling, diffusion or count of equivalent paths. Where two fragments meet, a constant is per site, and is to be multiplied by both coverages. The adsorbate's atoms vibrate harmonically on a rigid slab, with imaginary modes and those under 50 cm⁻¹ raised to that, which understates the entropy of what is loosely bound.", "°C": [200, 300, 400], "forward": {"rev-vdW-DF2_zero_point_change_to_the_top_eV": -0.18, "rev-vdW-DF2_prefactor_over_the_top_at_300_°C_per_s": "7.0e+12", "log10_rate_constant_per_s": {"rev-vdW-DF2": [6.0, 7.3, 8.2], "r²SCAN+rVV10": [5.9, 7.1, 8.0], "optB88-vdW": [5.9, 7.1, 8.0], "RPBE": [5.2, 6.6, 7.6], "range": [0.8, 0.7, 0.6], "range_without_RPBE": [0.1, 0.2, 0.2]}}, "backward": {"rev-vdW-DF2_zero_point_change_to_the_top_eV": -0.02, "rev-vdW-DF2_prefactor_over_the_top_at_300_°C_per_s": "8.1e+12", "log10_rate_constant_per_s": {"rev-vdW-DF2": [-3.0, -0.2, 1.8], "r²SCAN+rVV10": [-4.0, -1.0, 1.1], "optB88-vdW": [-3.1, -0.3, 1.7], "RPBE": [-3.3, -0.5, 1.6], "range": [1.0, 0.8, 0.7], "range_without_RPBE": [1.0, 0.8, 0.7]}}}, "in_rev-vdW-DF2": {"apart": {"CNH2*": "C to 4 Ru; N to 1 Ru", "CNH*": "C to 3 Ru; N to 2 Ru", "H*": "H to 2 Ru"}, "along_the_path": {"before": {"eV_against_the_top_on_the_structures_mesh": -0.7, "parting_N2–H4_Å": 1.03, "bonded": "C to 3 Ru; N to 1 Ru"}, "top": {"eV_against_the_top_on_the_structures_mesh": 0.0, "parting_N2–H4_Å": 1.42, "bonded": "C to 3 Ru; N to 2 Ru; H to 1 Ru"}, "after": {"eV_against_the_top_on_the_structures_mesh": -1.49, "parting_N2–H4_Å": 3.0, "bonded": "C to 3 Ru; N to 2 Ru; H to 2 Ru"}}, "at_the_top": {"bonds_to_the_slab_Å": {"C1–Ru(s)": [2.03, 2.03, 2.04], "N2–Ru(s)": [2.2, 2.38], "H4–Ru(s)": [1.73]}, "own_bonds_Å": {"C1–N2": 1.41, "N2–H3": 1.03}, "bader_charge_e": -0.64, "bader_charges_e": {"C1": -0.12, "N2": -0.99, "H3": 0.4, "H4": 0.07}, "work_function_eV": {"clean": 4.87, "with_it": 4.63}, "d_band_centre_of_the_bonded_atoms_when_clean_eV": -1.45, "largest_move_of_a_slab_atom_Å": 0.14, "wavenumbers_cm-1": "1235i 224 336 391 436 508 697 775 1058 1111 1573 3295", "structure_Å": "C1 0.00 0.00 -0.08; N2 1.02 0.02 0.90; H3 0.75 -0.28 1.85; H4 1.32 1.37 1.21; Ru(s) 0.44 -1.38 -1.50; Ru(s) 0.13 1.45 -1.49; Ru(s) -1.95 -0.21 -0.62; Ru(s) 2.67 -1.05 -0.09; Ru(s) 2.42 1.66 -0.09"}}, "run_times": ["a search for a fragment's poses with the learned potential PET-MAD (84 atoms): 218 s on 16 vCPUs (AMD EPYC).", "a search for a step's saddles with the learned potential PET-MAD (84 atoms): 963 s on 16 vCPUs (Intel Xeon).", "rev-vdW-DF2 search for a saddle and its ends in our DFT code, with the learned potential PET-MAD choosing the steps (84 atoms): 2,436 s on 16 vCPUs (Intel Xeon).", "rev-vdW-DF2 relaxation of a slab in our DFT code (80 atoms): 45 s on 16 vCPUs (AMD EPYC).", "rev-vdW-DF2 single point on a slab in our DFT code, with a search for lower electronic states, 3 runs (80 to 84 atoms): 29 to 878 s each on 16 vCPUs (AMD EPYC, Intel Xeon).", "r²SCAN+rVV10 single point on a slab in our DFT code, with a search for lower electronic states, 2 runs (80 to 84 atoms): 156 to 411 s each on 16 vCPUs (AMD EPYC).", "optB88-vdW single point on a slab in our DFT code, with a search for lower electronic states, 2 runs (80 to 84 atoms): 54 to 66 s each on 16 vCPUs (AMD EPYC).", "RPBE single point on a slab in our DFT code, with a search for lower electronic states, 2 runs (80 to 84 atoms): 37 to 82 s each on 16 vCPUs (AMD EPYC, Intel Xeon).", "searches for saddles and their ends with a learned potential, and not DFT (84 atoms): 16 s on one shared H100.", "rev-vdW-DF2 force constants of an adsorbate by finite differences in our DFT code (84 atoms): 498 s on 16 vCPUs (AMD EPYC)."]}